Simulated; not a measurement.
{"formula": "RbPrSe4", "space_group": "P4/nbm", "property": "band gap", "method": {"name": "HSE06, without phonons or spin–orbit coupling", "program": "our DFT code", "known_error": "In our tests on six semiconductors with 4f electrons in the core, HSE06's gap was narrower than the measured one, mostly an edge of absorption, by 0.35 eV on average and by up to 0.6."}, "notes": ["HSE06's band edges were sought on its k-mesh, at points where the ground state's bands lie at or near their edges, and where its own levels pointed to a narrower gap. So a place that symmetry doesn't fix is usually taken from those bands, and is only rough.", "Real 4f levels can lie within the gap, and absorb light below it.", "Coordinates of k are in the reciprocal axes of the conventional cell.", "The remaining notes are on the crystal's structure and ground state.", "Pr is calculated as trivalent, with its 4f electrons held in the core, so their moment and levels are left out. Its PAW file is pslibrary's, regenerated with an added f projector that was set by agreement with VASP."], "values": {"band_gap_eV": 1.36, "gap_type": "indirect", "valence_top_at": "Γ", "conduction_bottom_at": "near k = (0.28, 0.28, 0.01)", "least_direct_gap_eV": 2.13, "least_direct_gap_at": "Γ"}, "structure": {"origin_choice": 2, "cell": {"a": 6.397, "c": 8.594}, "sites": [["Rb", "2a", 0.25, 0.25, 0], ["Pr", "2b", 0.25, 0.25, 0.5], ["Se", "8m", 0.1175, 0.8825, 0.2909]], "relaxed_in": "r²SCAN+rVV10", "starting_structure": "a calculated one, made by putting other elements into a structure from the Materials Project or the Crystallography Open Database and relaxing it with the learned potential PET-OMat"}, "ground_state": {"method": "r²SCAN+rVV10", "program": "our DFT code", "energy_above_hull_meV_per_atom": 0, "band_gap_eV": 0.86, "magnetic_order_without_4f_moments": "none"}, "run_times": {"this_property": ["Our DFT code, HSE06 single point with band energies (12 atoms, 54 k-points, bands at 6 k-points): 4.0 min on 16 vCPUs (AMD EPYC)."]}}